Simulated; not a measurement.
{"fragment": "CH", "formula": "CH", "covered_by": "O*, 15 in the cell, or 13.0 a nm²", "face": "NiSi(111)", "about": "Part of a network of reactions for the thermal atomic layer deposition of NiSi on itself. The slab was cut from the crystal at rev-vdW-DF2's lattice (a = 5.156, b = 3.364, c = 5.600 Å), and is 8.2 Å thick, with its lowest 57% of atoms held and Ni and Si outermost. In rev-vdW-DF2 it had the lowest surface energy, by only 1 to 3%, of 39 endings of 9 low-index faces that aren't polar, each in its smallest cell, at chemical potentials midway between those of the film's equilibria with its two neighbouring solids. In rev-vdW-DF2's tests of this slab with Cl, CO and an adatom, a finer k-mesh than the energies' moved an energy of adsorption by up to 0.01 eV (0.8%), a wider cell (where the site was the same) by 0.009 eV (0.7%), and more held layers by 0.03 eV (2.3%), where the percentages are of those energies' mean size.", "method": "Plane-wave PAW DFT in our DFT code. rev-vdW-DF2 made the structures and vibrations, from starts that learned potentials proposed, and r²SCAN+rVV10, optB88-vdW and RPBE are single points on those structures. optB88-vdW is close kin to rev-vdW-DF2, so their agreement shows little. RPBE has no dispersion, so it binds large fragments too weakly, to the slab and to each other. A star marks what is adsorbed. Energies are electronic, with no zero-point energy unless they say so. PET-MAD ran with D3 dispersion. The slab is Ni42Si48, with its lowest 51 atoms held, in a cell of 1.16 nm² by 22.5 Å, with a dipole correction. Its k-mesh is 2×2 shifted for structures and 3×3 shifted for energies, which are extrapolated from a Gaussian smearing of 0.2 eV. Each energy had a search for lower electronic states. rev-vdW-DF2's also tested for a magnet, and the other methods have spin only where it found one. In a bond or a structure the slab's atoms are marked (s) and the layer's (l), and z is from the slab's highest atom under the layer alone. Atoms count as bonded within 1.22 times the sum of their covalent radii plus 0.1 Å, and hollows of different stacking aren't told apart. Wavenumbers are with the slab held still, so by the reduced mass the stretch of a bond to one of its atoms is too low, by up to about half where that atom is much the lighter. The layer is held still too, so the stretch of a heavy atom's bond to one of its light atoms can be several times too low. The layer's copies are spectators, and whatever the equation names is added to them. Every structure has that same count, which stay whole on the slab but are arranged anew, and its energy is taken against the layer alone, as its own search arranged it, which needn't be the lowest way. What is added can squeeze the spectators into the rest of a small cell, which can cost more than on a wide face at this coverage. Only a metal atom that is added, bare or in a complex, may bond to spectators, and not if one of its ligands is their like. Any other bond to one counts as another species, and so as another step. Whether such a layer would form, or last at a process's temperature, isn't tested here.", "the_layer_alone_in_rev-vdW-DF2": {"copies_by_their_bonds": {"O to 2 Si": 9, "O to 1 Ni and 2 Si": 3, "O to 2 Ni and 1 Si": 2, "O to 3 Si": 1}, "copies_under_a_slab_atom": 1, "it_rebuilds_the_face": "It moves atoms of the slab by up to about 1.6 Å."}, "known_errors": ["Against 9 binding energies of H, O and small molecules on Ru, Rh and Ir, derived from measurements, the mean absolute error was 0.33 eV (29% of the mean size) in rev-vdW-DF2, 0.49 (43%) in r²SCAN+rVV10, 0.33 (29%) in optB88-vdW and 0.29 (25%) in RPBE. In rev-vdW-DF2, all of them were too strong. RPBE's error is mostly that of NH₃ and two alkanes, which it binds too weakly or not at all. In rev-vdW-DF2, 7 differences between them of over 0.2 eV (0.61 on average) were 25% off, and 100% had the right sign. So rev-vdW-DF2 missed our pass mark (0.2 eV and 25%, with differences under 50% off and 85% right in sign). Trends between faces are barely tested. No measured case had a halogen, a precursor or a large ligand, or was on Mo or a compound.", "That check is of clean faces. Among spectators only two values were checked, water's binding among O on Ru and CO's barrier to burning among O on Rh (with 0.44 of a layer, against the measured 0.5), and the mean absolute error was 0.18 eV (20% of the mean size) in rev-vdW-DF2, 0.33 (37%) in r²SCAN+rVV10, 0.18 (21%) in optB88-vdW and 0.27 (30%) in RPBE. These are too few for a pass.", "A lower arrangement may exist. A fragment that is no step's reactant has seldom had such a start.", "Of 161 random states and tops on covered faces, a search twice as long from another seed found one lower by over 0.1 eV for 29 (18%), by 1.12 eV at most, and only a higher one for 25. It found one for 1 of the 2 that had none.", "In 14 random cases with no spin in the narrower cells, VASP's r²SCAN+rVV10 gave the saddles' heights over their two ends within 0.008 eV of this program's on average (1.0% of their mean size), and 0.04 eV at worst."], "search": "The learned potential PET-MAD relaxed 118 starts, and then 64 changes to the lowest. Some were set aside, as one of the slab's atoms left its site (20 starts); it bonded to a spectator (14 starts); a spectator rose out of contact with the slab (1 start). Another learned potential relaxed the lowest again. DFT relaxed 2 of the proposed structures.", "reaction": "CH4(g) → CH* + 1.5 H2(g)", "its_energy_eV": {"covered": {"r²SCAN+rVV10": 1.15, "optB88-vdW": 1.27, "RPBE": 1.67, "signs": "agree"}, "clean": {"rev-vdW-DF2": 0.94, "r²SCAN+rVV10": 0.95, "optB88-vdW": 0.96, "RPBE": 1.3}}, "rise_from_the_clean_face_eV": {"r²SCAN+rVV10": 0.2, "RPBE": 0.37, "signs": "agree"}, "in_rev-vdW-DF2": {"bonded": "C to 2 Ni and 2 Si", "bonded_on_the_clean_face": "C to 1 Ni and 3 Si", "bonds_to_the_slab_Å": {"C1–Si(s)": [1.8, 1.84], "C1–Ni(s)": [2.01, 2.09]}, "own_bonds_Å": {"C1–H2": 1.1}, "bader_charge_e": -1.63, "bader_charges_e": {"C1": -1.74, "H2": 0.1}, "work_function_eV": {"the_layer_alone": 5.92, "with_it": 5.81}, "wavenumbers_cm-1": "421 551 735 802 897 2985", "to_the_nearest_spectators_Å": ["C1–O(l) 2.79", "C1–O(l) 2.85", "C1–O(l) 3.12"]}, "notes_on_the_results": {"doubts": ["CH*, with the layer, moves an atom of the slab by about 1.73 Å, so it doesn't simply lie on the face as that was cut."]}, "run_times": ["a search for a fragment's layers with the learned potential PET-MAD (111 atoms): 2,216 s on 16 vCPUs (AMD EPYC).", "anneals by molecular dynamics, and relaxations with a learned potential, and not DFT (105 atoms): 117 s on one shared H100.", "relaxations with a learned potential, and not DFT, 2 runs (105 to 107 atoms): 2 s each on one shared H100.", "rev-vdW-DF2 relaxation of a slab in our DFT code, 5 runs (105 to 107 atoms): 101 to 606 s each on 16 vCPUs (AMD EPYC, Intel Xeon).", "rev-vdW-DF2 single point on a slab in our DFT code, with a search for lower electronic states, 5 runs (105 to 107 atoms): 48 to 893 s each on 16 vCPUs (AMD EPYC, Intel Xeon).", "a search for a fragment's poses with the learned potential PET-MAD (92 atoms): 188 s on 16 vCPUs (AMD EPYC).", "a search for a fragment's poses among spectators with the learned potential PET-MAD (107 atoms): 1,015 s on 16 vCPUs (AMD EPYC).", "r²SCAN+rVV10 single point on a slab in our DFT code, with a search for lower electronic states, 3 runs (105 to 107 atoms): 180 to 380 s each on 16 vCPUs (AMD EPYC, Intel Xeon).", "optB88-vdW single point on a slab in our DFT code, with a search for lower electronic states, 3 runs (105 to 107 atoms): 62 to 72 s each on 16 vCPUs (AMD EPYC).", "RPBE single point on a slab in our DFT code, with a search for lower electronic states, 3 runs (105 to 107 atoms): 34 to 82 s each on 16 vCPUs (AMD EPYC).", "rev-vdW-DF2 force constants of an adsorbate by finite differences in our DFT code (107 atoms): 219 s on 16 vCPUs (AMD EPYC)."]}